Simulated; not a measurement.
{"series": "Core levels after a step on amorphous SiO₂ with 4.1 OH per nm²: Si(nPr)(OMe)₃ loses one OMe after another, the first as it arrives from the gas", "what_changes": "the number of ligands already lost", "about": "These values are gathered from the members' own records, and the series may have further members that aren't given here. A pair of members is compared in the methods that have both. The methods disagree on it if two put it in opposite orders, each by more than any stated margin, and it's otherwise too close to tell if one is within that margin. Signs are counted likewise. A percentage is null where the mean size is within the margin. Agreement between methods doesn't show that they're right.", "quantities": [{"quantity": "Si 2p3/2 binding energy from the clean face's vacuum level, in eV", "methods_and_checks": ["Plane-wave PAW DFT in VASP 6.6.1, as the difference of total energies with and without a core hole, corrected on a surface for the hole's periodic images. Each functional takes the same structure, which r²SCAN+rVV10 in our DFT code relaxed, mostly from a learned potential's proposal. Each element's binding energies are tied to one measured line, so the functionals' agreement on their size shows little, and it's their changes between members that test them. The runs have a frozen core, and on our test molecules r²SCAN's 2p shifts of Al, Si, P and S were on average 6 to 7% larger than all-electron PySCF's, by up to 0.6 eV, and some metals' were off by as large a share or more. A small shift whose initial- and final-state parts nearly cancel can be off by a larger one. A member with unlike atoms of an element gives the sort that its note names. Unless the quantity names an element, that atom can be of another element from one member to the next, as the one that binds comes first. Outside metals each face has its own zero, its vacuum level, so a change of binding energy between faces includes that of their potentials, and spectra wouldn't show it as it stands. Members can differ in their site and coverage, and their own records have the known errors."], "members": [{"member": "0", "note": "2p3/2 of Si in C5H13O2Si, bonded to 2 O and C, and to O of the surface; its sort is unchecked against measurements", "r²SCAN": 108.1, "HSE06": 108.14, "PBEsol": 107.94}, {"member": "1", "note": "2p3/2 of Si in C4H10OSi, bonded to O and C, and to 2 O of the surface; its sort is unchecked against measurements", "r²SCAN": 108.14, "HSE06": 108.19, "PBEsol": 107.98}], "agreement": {"margin": 0.1, "all methods": {"on_each_member's_sign": {"agree": 2, "disagree": 0}, "on_each_pair's_order": {"agree": 0, "disagree": 0, "too_close_to_tell": 1}}, "HSE06 against r²SCAN": {"on_each_member's_sign": {"agree": 2, "disagree": 0}, "on_each_pair's_order": {"agree": 0, "disagree": 0, "too_close_to_tell": 1}, "mean_difference": 0.045, "mean_absolute_difference_as_percent_of_the_mean_size": 0.0, "mean_absolute_difference_in_changes_between_members_as_percent_of_their_mean_size": null}, "PBEsol against r²SCAN": {"on_each_member's_sign": {"agree": 2, "disagree": 0}, "on_each_pair's_order": {"agree": 0, "disagree": 0, "too_close_to_tell": 1}, "mean_difference": -0.16, "mean_absolute_difference_as_percent_of_the_mean_size": 0.1, "mean_absolute_difference_in_changes_between_members_as_percent_of_their_mean_size": null}}}, {"quantity": "O 1s binding energy from the clean face's vacuum level, in eV", "methods_and_checks": ["Plane-wave PAW DFT in VASP 6.6.1, as the difference of total energies with and without a core hole, corrected on a surface for the hole's periodic images. Each functional takes the same structure, which r²SCAN+rVV10 in our DFT code relaxed, mostly from a learned potential's proposal. Each element's binding energies are tied to one measured line, so the functionals' agreement on their size shows little, and it's their changes between members that test them. The runs have a frozen core, and on our test molecules r²SCAN's 2p shifts of Al, Si, P and S were on average 6 to 7% larger than all-electron PySCF's, by up to 0.6 eV, and some metals' were off by as large a share or more. A small shift whose initial- and final-state parts nearly cancel can be off by a larger one. A member with unlike atoms of an element gives the sort that its note names. Unless the quantity names an element, that atom can be of another element from one member to the next, as the one that binds comes first. Outside metals each face has its own zero, its vacuum level, so a change of binding energy between faces includes that of their potentials, and spectra wouldn't show it as it stands. Members can differ in their site and coverage, and their own records have the known errors."], "members": [{"member": "0", "note": "1s of O in C5H13O2Si, bonded to C and Si; its sort is unchecked against measurements", "r²SCAN": 538.57, "HSE06": 538.54, "PBEsol": 538.64}, {"member": "1", "note": "1s of O in C4H10OSi, bonded to C and Si; its sort is unchecked against measurements", "r²SCAN": 538.47, "HSE06": 538.45, "PBEsol": 538.53}], "agreement": {"margin": 0.1, "all methods": {"on_each_member's_sign": {"agree": 2, "disagree": 0}, "on_each_pair's_order": {"agree": 0, "disagree": 0, "too_close_to_tell": 1}}, "HSE06 against r²SCAN": {"on_each_member's_sign": {"agree": 2, "disagree": 0}, "on_each_pair's_order": {"agree": 0, "disagree": 0, "too_close_to_tell": 1}, "mean_difference": -0.025, "mean_absolute_difference_as_percent_of_the_mean_size": 0.0, "mean_absolute_difference_in_changes_between_members_as_percent_of_their_mean_size": 10.0}, "PBEsol against r²SCAN": {"on_each_member's_sign": {"agree": 2, "disagree": 0}, "on_each_pair's_order": {"agree": 0, "disagree": 0, "too_close_to_tell": 1}, "mean_difference": 0.065, "mean_absolute_difference_as_percent_of_the_mean_size": 0.0, "mean_absolute_difference_in_changes_between_members_as_percent_of_their_mean_size": 10.0}}}, {"quantity": "C 1s binding energy from the clean face's vacuum level, in eV", "methods_and_checks": ["Plane-wave PAW DFT in VASP 6.6.1, as the difference of total energies with and without a core hole, corrected on a surface for the hole's periodic images. Each functional takes the same structure, which r²SCAN+rVV10 in our DFT code relaxed, mostly from a learned potential's proposal. Each element's binding energies are tied to one measured line, so the functionals' agreement on their size shows little, and it's their changes between members that test them. The runs have a frozen core, and on our test molecules r²SCAN's 2p shifts of Al, Si, P and S were on average 6 to 7% larger than all-electron PySCF's, by up to 0.6 eV, and some metals' were off by as large a share or more. A small shift whose initial- and final-state parts nearly cancel can be off by a larger one. A member with unlike atoms of an element gives the sort that its note names. Unless the quantity names an element, that atom can be of another element from one member to the next, as the one that binds comes first. Outside metals each face has its own zero, its vacuum level, so a change of binding energy between faces includes that of their potentials, and spectra wouldn't show it as it stands. Members can differ in their site and coverage, and their own records have the known errors."], "members": [{"member": "0", "note": "1s of C in C5H13O2Si, bonded to 3 H and O; its sort is unchecked against measurements", "r²SCAN": 292.52, "HSE06": 292.56, "PBEsol": 292.43}, {"member": "1", "note": "1s of C in C4H10OSi, bonded to 3 H and O; its sort is unchecked against measurements", "r²SCAN": 292.48, "HSE06": 292.52, "PBEsol": 292.38}], "agreement": {"margin": 0.1, "all methods": {"on_each_member's_sign": {"agree": 2, "disagree": 0}, "on_each_pair's_order": {"agree": 0, "disagree": 0, "too_close_to_tell": 1}}, "HSE06 against r²SCAN": {"on_each_member's_sign": {"agree": 2, "disagree": 0}, "on_each_pair's_order": {"agree": 0, "disagree": 0, "too_close_to_tell": 1}, "mean_difference": 0.04, "mean_absolute_difference_as_percent_of_the_mean_size": 0.0, "mean_absolute_difference_in_changes_between_members_as_percent_of_their_mean_size": null}, "PBEsol against r²SCAN": {"on_each_member's_sign": {"agree": 2, "disagree": 0}, "on_each_pair's_order": {"agree": 0, "disagree": 0, "too_close_to_tell": 1}, "mean_difference": -0.095, "mean_absolute_difference_as_percent_of_the_mean_size": 0.0, "mean_absolute_difference_in_changes_between_members_as_percent_of_their_mean_size": null}}}, {"quantity": "shift from the substrate's own line, of a surface atom that the species has changed, in eV", "methods_and_checks": ["Plane-wave PAW DFT in VASP 6.6.1, as the difference of total energies with and without a core hole, corrected on a surface for the hole's periodic images. Each functional takes the same structure, which r²SCAN+rVV10 in our DFT code relaxed, mostly from a learned potential's proposal. Each element's binding energies are tied to one measured line, so the functionals' agreement on their size shows little, and it's their changes between members that test them. The runs have a frozen core, and on our test molecules r²SCAN's 2p shifts of Al, Si, P and S were on average 6 to 7% larger than all-electron PySCF's, by up to 0.6 eV, and some metals' were off by as large a share or more. A small shift whose initial- and final-state parts nearly cancel can be off by a larger one. A member with unlike atoms of an element gives the sort that its note names. Unless the quantity names an element, that atom can be of another element from one member to the next, as the one that binds comes first. Outside metals each face has its own zero, its vacuum level, so a change of binding energy between faces includes that of their potentials, and spectra wouldn't show it as it stands. Members can differ in their site and coverage, and their own records have the known errors."], "members": [{"member": "0", "note": "1s of surface O bonded to Si, and to Si of the species; its sort is unchecked against measurements", "r²SCAN": 0.09, "HSE06": 0.07, "PBEsol": 0.11}, {"member": "1", "note": "1s of surface O bonded to Si, and to Si of the species; its sort is unchecked against measurements", "r²SCAN": -0.02, "HSE06": -0.01, "PBEsol": 0.01}], "agreement": {"margin": 0.1, "all methods": {"on_each_member's_sign": {"agree": 0, "disagree": 0, "too_close_to_tell": 2}, "on_each_pair's_order": {"agree": 0, "disagree": 0, "too_close_to_tell": 1}}, "HSE06 against r²SCAN": {"on_each_member's_sign": {"agree": 0, "disagree": 0, "too_close_to_tell": 2}, "on_each_pair's_order": {"agree": 0, "disagree": 0, "too_close_to_tell": 1}, "mean_difference": -0.005, "mean_absolute_difference_as_percent_of_the_mean_size": null, "mean_absolute_difference_in_changes_between_members_as_percent_of_their_mean_size": 27.3}, "PBEsol against r²SCAN": {"on_each_member's_sign": {"agree": 0, "disagree": 0, "too_close_to_tell": 2}, "on_each_pair's_order": {"agree": 0, "disagree": 0, "too_close_to_tell": 1}, "mean_difference": 0.025, "mean_absolute_difference_as_percent_of_the_mean_size": null, "mean_absolute_difference_in_changes_between_members_as_percent_of_their_mean_size": 9.1}}}]}